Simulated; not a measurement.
{"formula": "RbKH2", "space_group": "R-3m", "property": "effective masses", "method": {"name": "r²SCAN without spin–orbit coupling or phonons, as the bare bands' conductivity masses, averaged over each edge's carriers at 300 K", "program": "The DFT code and BoltzTraP2 26.3.1", "known_error": "In our tests against HSE06 with spin–orbit coupling, r²SCAN's mean masses were 8% off for the electrons of 12 semiconductors and 13% off for the holes of nine, which were mostly too light."}, "notes": ["A carrier's mass is the harmonic mean over directions.", "The distance to the next band is the least at one k-point, among the states within 0.1 eV of the edge.", "The remaining notes are on the crystal's structure and ground state.", "The gap in r²SCAN is typically 20 to 30% too narrow, by our tests."], "values": {"electron_mass_mₑ": 0.52, "electron_density_of_states_mass_mₑ": 1.2, "effective_density_of_conduction_states_at_300_K_per_cm3": 3.3e+19, "conduction_bottom_at": "Γ", "distance_to_the_next_conduction_band_eV": 1.78, "hole_mass_mₑ": 1.4, "hole_masses_by_direction_mₑ": {"in the ab plane": 1.5, "along c": 1.2}, "hole_density_of_states_mass_mₑ": 3.9, "effective_density_of_valence_states_at_300_K_per_cm3": 1.9e+20, "valence_top_at": "Γ", "distance_to_the_next_valence_band_eV": 0.36}, "structure": {"cell": {"a": 4.118, "c": 20.262}, "sites": [["Rb", "3a", 0, 0, 0], ["K", "3b", 0, 0, 0.5], ["H", "6c", 0, 0, 0.2457]], "relaxed_in": "r²SCAN", "starting_structure": "a calculated one from the Alexandria database"}, "ground_state": {"method": "r²SCAN", "program": "dft", "energy_above_hull_meV_per_atom": 4, "magnetic_order": "none"}, "run_times": {"this_property": ["r²SCAN single point with band energies, 6 runs (4 atoms, 108 k-points): from 6 s (bands at 320 k-points) to 10 s (bands at 261 k-points) on 4 vCPUs, summing to 44 s.", "BoltzTraP2, band interpolation and Boltzmann transport (4 atoms, 3 bands, 764 irreducible k-points): 53 s on 4 vCPUs (AMD EPYC).", "Together these used 6.5 vCPU-minutes."]}}